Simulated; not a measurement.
{"formula": "VS", "space_group": "Cmcm", "property": "altermagnetism and spin splitting", "method": {"name": "r²SCAN", "program": "dft", "known_error": "Its classing of a given order agreed with a second analysis for all 137 antiferromagnets in our tests, so it is as sure as the calculated order and structure."}, "notes": ["These values belong to the calculated collinear order, which may well not be the real one, and another order would have others.", "The remaining notes are on the crystal's structure and ground state.", "The crystal's structure is within 0.1 Å of space group P6_3/mmc.", "r²SCAN can choose the wrong magnetic order, or give one to a crystal that really has none."], "caution": "The crystal's structure or ground state is in some doubt; see the notes after the results.", "structure": {"cell": {"a": 3.483, "b": 6.154, "c": 5.848}, "sites": [["V", "4a", 0, 0, 0], ["S", "4c", 0, 0.3296, 0.25]], "relaxed_in": "r²SCAN", "starting_structure": "a measured one from the Crystallography Open Database"}, "values": {"is_altermagnet": false, "largest_spin_moment_within_a_sphere_μB": 2.22, "best_other_order_less_best_altermagnet_meV_per_magnetic_atom": -189}, "ground_state": {"method": "r²SCAN", "program": "dft", "energy_above_hull_meV_per_atom": 0, "magnetic_order": "antiferromagnetic"}, "notes_on_the_results": {"notes": ["In the calculated order, spins are opposed in all of the V–V pairs at 2.92 Å and in all at 3.48 Å. The real crystal's pattern can be another.", "It isn't an altermagnet, since a translation takes one spin's atoms to the other's, which makes the two spins' bands the same at every k-point. Of the orders that were searched, the best altermagnet lies 189 meV per V higher. That compares the best order of each sort on the structure and k-points of the search's rougher runs, and so leaves out what each gains by relaxing.", "The remaining notes are on the crystal's structure and ground state.", "Its volume ends 11% larger than in the measured structure from which it began, which is beyond the usual error.", "The crystal's relaxation began in space group Pnma with 8 atoms in the primitive cell, and ended within 0.03 Å of the higher symmetry of space group Cmcm.", "In its magnetic order, a distortion shifts atoms by up to 0.09 Å, which is averaged out in the structure that is given.", "Without a U, the gap in r²SCAN of a compound with moments on an open d shell can be several times too narrow."]}}